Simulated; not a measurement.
{"formula": "Y6Mg5Bi", "space_group": "Immm", "property": "surface energy and work function", "of": {"face": "(0 1 1)", "terminations": ["Y, with Bi at 0.57 Å beneath it as cut", "Mg, with Y at 0.54 Å, Mg at 1.09 Å, Y at 1.68 Å, Mg at 2.23 Å and Y at 2.78 Å beneath it as cut"]}, "method": {"name": "r²SCAN on a slab", "program": "dft", "known_error": "In our r²SCAN tests, work functions were 0.2 eV too low on average and up to 0.7 (37 faces of 16 crystals), and five elements' mean surface energies within 21% of measurement; compounds' are untested."}, "notes": ["The surface stress is rough: in our test on one face of a metal, it went from 0.8 to 1.9 N/m with the mesh and the thickness.", "The cut breaks 18.6 Y–Mg (3.19 to 3.39 Å), 10.3 Y–Y (3.74 to 3.83 Å), 6.2 Y–Bi (3.30 to 3.31 Å) and 2.1 Mg–Bi (3.76 Å) bonds per nm², for the two new faces together.", "The slab's two sides differ, so its energy and stress are their means, and any pair of numbers is in the order of the terminations.", "The slab is bare and stoichiometric. A learned potential (PET-OMat) chose its cut and starting positions, from which r²SCAN relaxed it, with its middle held. A reconstruction may have been missed, and no other thickness was tried.", "The values leave out spin–orbit coupling."], "values": {"mean_surface_energy_J_per_m2": 1.02, "work_function_eV": [3.01, 3.24], "mean_tensile_surface_stress_averaged_over_directions_N_per_m": 1.0, "outer_atoms_move_out_from_slab_middle_A": [{"Y": -0.18}, {"Mg": 0.03}]}, "structure": {"cell": {"a": 5.404, "b": 7.518, "c": 16.225}, "sites": [["Y", "4g", 0, 0.2474, 0], ["Y", "8l", 0, 0.2513, 0.3323], ["Mg", "2b", 0, 0.5, 0.5], ["Mg", "4i", 0, 0, 0.1662], ["Mg", "4j", 0.5, 0, 0.3267], ["Bi", "2c", 0.5, 0.5, 0]], "relaxed_in": "r²SCAN", "starting_structure": "a calculated one from the Alexandria database", "slab": {"atoms": 24, "thickness_A": 13.6, "surface_cell": {"a": 5.4, "b": 9.34, "gamma": 73.2}}}, "ground_state": {"method": "r²SCAN", "program": "dft", "energy_above_hull_meV_per_atom": 36, "magnetic_order": "none"}, "notes_on_the_results": {"notes": ["Another cut of this face gives 1.04 J/m².", "Another cut of this face gives 1.05 J/m², as the mean of its two sides."]}, "run_times": {"this_property": ["The learned potential PET-OMat, first guess at the structure, which DFT may not use (12 atoms): 12 s on 4 vCPUs (AMD EPYC).", "The learned potential PET-OMat, screening and relaxations of candidate slabs, 3 runs (at most 112 atoms): from 34 s (1 face) to 3.5 min (15 faces) on 16 vCPUs (AMD EPYC), summing to 4.9 min.", "r²SCAN relaxation in a fixed cell, 5 runs (cell with vacuum): from 29 s (24 atoms, 28 k-points, 4 steps) to 76 s (48 atoms, 21 k-points, 6 steps) on 16 vCPUs, summing to 4.4 min.", "r²SCAN single point, 9 runs: from 24 s (12 atoms, 600 k-points) to 1.8 min (48 atoms, 32 k-points, cell with vacuum) on 16 vCPUs, summing to 8.9 min.", "Together these used 4.8 vCPU-hours.", "These runs were for 5 cuts of its faces together."]}}